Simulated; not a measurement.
{"formula": "KGe2V3O9", "space_group": "P6_3/mmc", "property": "electric field gradients and quadrupole couplings", "method": {"name": "r²SCAN+U (U = 1 eV on V)", "program": "dft", "known_error": "In our tests on 74 crystals, none a known magnet or with a U, 83 quadrupole couplings lay typically 10% from the measured ones, but small ones can be far off, and in four salts with nearly degenerate d orbitals Fe's Mössbauer splittings were mostly 1.6 to 3 times too large."}, "notes": ["The gradients are for atoms at rest. Vzz is the tensor's principal value of largest size. A coupling is the size of eQVzz/h, for the isotope's tabulated quadrupole moment Q (Stone, IAEA, INDC(NDS)-0833, 2021). A site's number counts its element's sites in the structure's order.", "The remaining notes are on the crystal's structure and ground state.", "In our tests on oxides, the gap in r²SCAN with a U missed measured ones by 0.5 eV on average, and was about as often too wide as too narrow.", "r²SCAN+U can choose the wrong magnetic order, or give one to a crystal that really has none."], "caution": "The crystal's structure or ground state is in some doubt; see the notes after the results.", "values": {"sites": {"K": {"Vzz_1e21_V_per_m2": -3.34, "asymmetry": 0.03, "isotope": "39K", "quadrupole_coupling_size_MHz": 4.87, "highest_NQR_line_MHz": 2.44}, "Ge": {"Vzz_1e21_V_per_m2": 3.36, "asymmetry": 0.15, "isotope": "73Ge", "quadrupole_coupling_size_MHz": 15.9, "highest_NQR_line_MHz": 2.65}, "V": {"Vzz_1e21_V_per_m2": 8.8, "asymmetry": 0.02, "isotope": "51V", "quadrupole_coupling_size_MHz": 11.1, "highest_NQR_line_MHz": 2.37}, "O1": {"Vzz_1e21_V_per_m2": 14.4, "asymmetry": 0.0, "isotope": "17O", "quadrupole_coupling_size_MHz": 8.89, "highest_NQR_line_MHz": 2.67}, "O2": {"Vzz_1e21_V_per_m2": 2.64, "asymmetry": 0.07, "isotope": "17O", "quadrupole_coupling_size_MHz": 1.64, "highest_NQR_line_MHz": 0.49}, "O3": {"Vzz_1e21_V_per_m2": 9.44, "asymmetry": 0.37, "isotope": "17O", "quadrupole_coupling_size_MHz": 5.85, "highest_NQR_line_MHz": 1.71}}}, "structure": {"cell": {"a": 5.883, "c": 13.661}, "sites": [["K", "2c", "1/3", "2/3", 0.25], ["Ge", "4e", 0, 0, 0.1225], ["V", "6g", 0.5, 0, 0], ["O", "2b", 0, 0, 0.25], ["O", "4f", "1/3", "2/3", 0.5683], ["O", "12k", 0.1656, 0.3312, 0.0855]], "relaxed_in": "r²SCAN+U (U = 1 eV on V)", "starting_structure": "a calculated one from the Materials Project"}, "ground_state": {"method": "r²SCAN+U", "program": "dft", "energy_above_hull_meV_per_atom": 0, "magnetic_order": "antiferromagnetic"}, "notes_on_the_results": {"notes": ["Among the atoms of V, Vzz lies along 6 different directions.", "By Löwdin's projections, V's d orbitals hold 3.27 electrons, and dxy + dx²−y² − (dxz + dyz)/2 − dz² is +0.38, with z along the axis of Vzz. These counts move charge from anions to cations, so they compare only between sites with like neighbours, and to about 0.03 electron. A positive imbalance makes Vzz more positive, but uneven p orbitals, which aren't counted, often outweigh it.", "The gradients are those of the magnetic state, whose order, uneven filling of the orbitals or slight distortion can give a site a gradient or an asymmetry that the structure's symmetry forbids. Where it makes a site's atoms differ, the largest is given. Vzz runs from +2.16 to +2.64 at O2. An NQR line leaves out the hyperfine field of that order, which would split it.", "The remaining notes are on the crystal's structure and ground state.", "In its magnetic order, a distortion shifts atoms by up to 0.05 Å, which is averaged out in the structure that is given.", "The electrons with a U may settle in several states, and this is the lowest that a search found in this cell."]}, "run_times": {"this_property": ["r²SCAN+U single point with electric field gradients (60 atoms, 72 k-points, spin-polarised): 6.0 min on 16 vCPUs (AMD EPYC).", "r²SCAN+U single point (60 atoms, 72 k-points, spin-polarised): 7.7 min on 16 vCPUs (AMD EPYC).", "Together these used 3.7 vCPU-hours."]}}